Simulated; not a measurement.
{"formula": "LaNiN3", "space_group": "Cmmm", "property": "electric field gradients and quadrupole couplings", "method": {"name": "r²SCAN", "program": "our DFT code", "known_error": "In our tests on 74 crystals, 83 quadrupole couplings of various elements lay typically 10% from the measured ones, and within 25% four times in five, though small ones can be far off."}, "notes": ["The gradients are for atoms at rest. Vzz is the tensor's principal value of largest size. A coupling is the size of eQVzz/h, for the isotope's tabulated quadrupole moment Q (Stone, IAEA, INDC(NDS)-0833, 2021). A site's number counts its element's sites in the structure's order.", "The gradient at Ni is less sure than the known error says. In our repeats of gradients over 0.3 × 10²¹ V/m² that passed our other checks, our DFT code's and VASP's sizes differed by over a quarter at 17 of 48 sites of Ni and 12 of 44 of Ir, against 4% of all others."], "caution": "Some of these results are doubtful; see the notes after them.", "values": {"sites": {"La": {"Vzz_1e21_V_per_m2": 11.6, "asymmetry": 0.67, "isotope": "139La", "quadrupole_coupling_size_MHz": 58.0, "highest_NQR_line_MHz": 11.8}, "Ni": {"Vzz_1e21_V_per_m2": -1.86, "asymmetry": 0.06, "isotope": "61Ni", "quadrupole_coupling_size_MHz": 7.3, "highest_NQR_line_MHz": 3.65}, "N1": {"Vzz_1e21_V_per_m2": 5.95, "asymmetry": 0.4, "Vzz_axis": "towards a neighbouring Ni", "isotope": "14N", "quadrupole_coupling_size_MHz": 2.94, "highest_NQR_line_MHz": 2.5}, "N2": {"Vzz_1e21_V_per_m2": 4.27, "asymmetry": 0.98, "isotope": "14N", "quadrupole_coupling_size_MHz": 2.11, "highest_NQR_line_MHz": 2.1}}}, "structure": {"cell": {"a": 5.642, "b": 13.437, "c": 3.45}, "sites": [["La", "4i", 0, 0.1619, 0], ["Ni", "4j", 0, 0.3572, 0.5], ["N", "4f", 0.25, 0.25, 0.5], ["N", "8q", 0.2304, 0.4548, 0.5]], "relaxed_in": "r²SCAN", "starting_structure": "a calculated one from the Alexandria database"}, "ground_state": {"method": "r²SCAN", "program": "our DFT code", "energy_above_hull_meV_per_atom": 36, "magnetic_order": "none"}, "notes_on_the_results": {"notes": ["By Löwdin's projections, N1's p orbital along the axis of Vzz holds 1.30 electrons, and the two across it 1.45 each on average; N2's p orbital along the axis of Vzz holds 1.19 electrons, and the two across it 1.29 each on average. These counts move charge from anions to cations, so they compare only between sites with like neighbours, and to about 0.03 electron. In our tests an imbalance of under 0.2 electron followed the gradient poorly.", "At La and Ni, a coarser mesh of k-points may change the gradient by up to a quarter, or by 0.04 × 10²¹ V/m² where it is small.", "Where the asymmetry is near 1, Vzz's sign and axis say little.", "The remaining notes are on the crystal's structure and ground state.", "The ground state's bands, in r²SCAN, touch or overlap only slightly, and that functional can close a real gap."]}, "run_times": {"this_property": ["Our DFT code, r²SCAN single point with electric field gradients, 2 runs (10 atoms): 16 s (1,350 k-points) and 20 s (3,024 k-points) on 16 vCPUs.", "Our DFT code, r²SCAN single point (10 atoms, 720 k-points): 26 s on 4 vCPUs (AMD EPYC).", "Together these used 11 vCPU-minutes."]}}